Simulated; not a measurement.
{"formula": "Tl3YbSe3", "space_group": "P2_1/m", "property": "orbital make-up of the electronic states", "method": {"name": "r²SCAN+rVV10, with Löwdin's projections of the states", "program": "our DFT code", "known_error": "In our tests on 61 crystals, our DFT code and VASP agreed within 0.05 eV on a centre and 1 point on a share nine times in ten, but another choice of orbitals often changes a share by 10 to 60% of itself, and typically moves a centre by 0.1 eV, or by 0.3 for an early metal's d and 0.7 for a metal's p."}, "notes": ["Our DFT code projects the states on free atoms' orbitals, made orthogonal by Löwdin's method, and our own script averages over energy, so counts and shares are approximate.", "A shell's centre is the mean energy of the middle 80% of its filled states, over all its element's atoms, and its marks are the means around their 10% and 90% points. Its count includes its share of the bonds, so a formally empty shell has one too.", "Energies are from the Fermi level, and states are counted down to −12 eV, or −17 for Tl 6s, Tl 6p, Yb 5d and Se 4p. A shell may have gaps between its marks, so its centre is a mean and needn't be a level. Weight in a distant band can pull a mark far out, and the centre too.", "Densities of states are of both spins, and are converged to about 5%, except beside narrow peaks and in dips. Those at the Fermi level are averaged over about 0.1 eV, so beside a steep edge they take in its tail.", "The rest of the states lies in shells that aren't named, such as most elements' outer s, or in no orbital, as between the atoms. Most metals' empty p shells aren't projected on, so their neighbours' counts and shares take in part of that weight.", "The d shell of Yb is wide enough to take in part of the neighbours' states, so its weight in the filled states and at the Fermi level can be too high.", "These states are calculated without spin–orbit coupling, which would split Se 4p, Tl 6p and Yb 4f.", "The remaining notes are on the crystal's structure and ground state.", "r²SCAN binds trivalent Yb too weakly, by about 0.6 eV for each Yb atom beyond its usual error, and divalent YbCl₂ by 0.4, in our tests against measurement. It also puts Yb's filled 4f levels too high, which narrows the gap of a compound of divalent Yb or closes it.", "r²SCAN+rVV10 can give a metal moments that are too large, or that the real one lacks, and can choose the wrong order."], "caution": "The crystal's structure or ground state is in some doubt; see the notes after the results.", "structure": {"cell": {"a": 8.619, "b": 4.186, "c": 12.012, "beta": 97.38}, "sites": [["Tl", "2e", 0.1038, 0.25, 0.3521], ["Tl", "2e", 0.172, 0.25, 0.8567], ["Tl", "2e", 0.6708, 0.25, 0.885], ["Yb", "2e", 0.6096, 0.25, 0.3826], ["Se", "2e", 0.1685, 0.25, 0.6044], ["Se", "2e", 0.5798, 0.25, 0.1458], ["Se", "2e", 0.6138, 0.25, 0.6196]], "relaxed_in": "r²SCAN+rVV10", "starting_structure": "a guess, made by putting other elements into another crystal's structure, and relaxing or resizing it with learned potentials"}, "values": {"filled_shells": {"Tl 6s": {"electrons_per_atom": 1.8, "centre_eV": -4.45, "lower_mark_eV": -6.0, "upper_mark_eV": -0.9}, "Tl 6p": {"electrons_per_atom": 1.1, "centre_eV": null, "lower_mark_eV": null, "upper_mark_eV": -0.8}, "Yb 5d": {"electrons_per_atom": 1.9, "centre_eV": null, "lower_mark_eV": null, "upper_mark_eV": -0.9}, "Yb 4f": {"electrons_per_atom": 13.3, "centre_eV": -1.47, "lower_mark_eV": -2.1, "upper_mark_eV": -0.8}, "Se 4p": {"electrons_per_atom": 4.5, "centre_eV": -1.82, "lower_mark_eV": -4.4, "upper_mark_eV": -0.6}}, "states_at_the_fermi_level_per_eV_per_atom": 0.41, "mean_states_per_eV_per_atom_in_ranges_from_the_fermi_level": {"−1.5 to 0 eV": 1.25, "−0.3 to 0 eV": 0.39, "0 to 0.3 eV": 0.43, "0 to 1.5 eV": 0.1}, "shares_at_the_fermi_level_percent": {"Yb 4f": 66, "Se 4p": 26, "Tl 6s": 3, "Tl 6p": 3, "Yb 5d": 1, "the rest": 1}, "states_at_the_fermi_level_per_eV_per_atom_of_its_element": {"Tl 6s": 0.032, "Tl 6p": 0.024, "Yb 5d": 0.019, "Yb 4f": 1.93, "Se 4p": 0.25}}, "ground_state": {"method": "r²SCAN+rVV10", "program": "our DFT code", "energy_above_hull_meV_per_atom": 13, "magnetic_order": "antiferromagnetic"}, "notes_on_the_results": {"notes": ["Part of Tl 6p lies far down, among the s bands, which pull its lower mark down to −11.8 eV, and can pull its centre too, which comes out at −3.32 eV, so neither is given as a value.", "Part of Yb 5d lies far down, among the s bands, which pull its lower mark down to −12.3 eV, and can pull its centre too, which comes out at −4.47 eV, so neither is given as a value.", "Within 1.5 eV of the Fermi level the density of states, per eV and atom and averaged over about 0.1 eV, is highest (3.04) at the lower end of that range. Unaveraged, it is under 0.002, as in a gap or a very light band, from about +0.55 to +1.25 eV.", "The remaining notes are on the crystal's structure and ground state.", "With an open 4f shell on Yb, the crystal may really have a gap: in our tests r²SCAN left none in NaYbS₂, to which HSE06 gave 2.2 eV."]}, "run_times": {"this_property": ["Our DFT code, r²SCAN+rVV10 single point with density of states (28 atoms, 60 k-points, 384-point k-mesh for the density of states, spin-polarised): 15 min on 16 vCPUs (Intel Xeon)."]}}